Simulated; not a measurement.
{"material": "amorphous Ge₃₅Sb₂₅S₄₀", "nominal_atomic_percent": {"Ge": 35.0, "S": 40.0, "Sb": 25.0}, "how_its_cells_were_made": "A learned potential (a NEP) cooled 6 melts of about 100 atoms (starting temperature 1200 K) at 0.7 K/ps, under 0.3 GPa, and another, PET-MAD, annealed them. VASP, in r²SCAN+rVV10 without spin, then relaxed each glass's atoms and volume at 0 K. The melts were cooled under a load, which was chosen to bring six trial glasses near their measured densities. So fast a quench leaves more disorder than a real glass has, and the composition may really crystallise or unmix.", "cell": "Number 5 of 6. One cell's values scatter about the glass's.", "atoms_in_the_cell": {"Ge": 34, "S": 39, "Sb": 24}, "structure": {"method": "A learned potential's quench, last relaxed in r²SCAN+rVV10 by our DFT code.", "cubic_cell_side_angstrom": 13.69, "positions_angstrom": {"Ge": [[0.45, 7.74, 11.35], [4.44, 7.91, 3.42], [5.2, 12.3, 6.31], [2.23, 8.02, 1.06], [8.05, 3.5, 1.61], [10.55, 0.95, 5.78], [5.66, 1.31, 11.09], [1.06, 3.54, 0.72], [5.27, 2.5, 13.27], [2.54, 7.07, 10.1], [3.6, 3.81, 0.97], [10.93, 9.66, 5.16], [2.45, 6.43, 4.35], [13.06, 9.28, 7.92], [0.73, 4.34, 8.94], [8.23, 9.09, 12.51], [2.55, 3.26, 10.19], [7.85, 7.95, 5.17], [0.06, 2.53, 7.36], [2.76, 12.68, 11.65], [9.62, 0.9, 13.45], [10.42, 7.94, 12.66], [8.23, 13.41, 8.0], [6.45, 4.81, 2.95], [9.59, 9.36, 2.05], [0.83, 13.39, 1.61], [12.67, 4.86, 10.6], [4.96, 12.39, 0.48], [6.18, 8.85, 10.3], [13.38, 1.42, 11.26], [7.08, 2.31, 5.62], [11.76, 8.14, 10.58], [0.27, 8.75, 3.93], [12.56, 2.28, 3.21]], "S": [[7.65, 10.47, 10.87], [11.69, 2.92, 11.3], [3.47, 9.51, 2.14], [1.66, 6.26, 8.18], [12.25, 0.34, 4.42], [0.15, 10.73, 2.99], [9.74, 5.78, 12.84], [12.44, 10.85, 6.24], [6.51, 11.99, 8.13], [5.17, 12.82, 11.77], [7.95, 10.2, 0.78], [4.44, 3.76, 3.11], [9.17, 2.17, 4.46], [9.47, 12.73, 6.29], [13.0, 4.11, 4.53], [11.04, 9.9, 9.39], [11.38, 8.74, 0.81], [7.13, 3.85, 13.24], [5.7, 0.85, 1.19], [1.76, 8.43, 5.52], [0.61, 10.9, 9.15], [1.11, 1.94, 2.56], [6.73, 7.49, 12.0], [11.94, 7.9, 4.25], [6.9, 7.73, 8.47], [2.81, 13.42, 0.24], [0.36, 0.89, 9.18], [7.7, 1.87, 7.76], [9.24, 13.38, 9.97], [8.9, 7.53, 3.15], [10.1, 10.95, 3.48], [11.98, 6.23, 7.32], [13.5, 5.86, 12.48], [9.36, 8.94, 6.53], [1.56, 2.31, 12.19], [0.78, 7.03, 2.48], [3.25, 11.89, 7.33], [3.14, 10.3, 12.23], [10.62, 12.57, 13.27]], "Sb": [[5.51, 4.1, 8.6], [11.07, 2.61, 7.75], [3.98, 1.63, 8.58], [10.63, 6.03, 9.35], [12.28, 12.27, 9.31], [5.77, 9.7, 5.02], [4.25, 5.12, 10.95], [12.81, 12.67, 12.17], [8.38, 1.77, 11.16], [10.41, 4.91, 1.36], [6.23, 7.09, 1.61], [3.95, 6.3, 0.12], [0.92, 9.66, 13.15], [5.12, 0.71, 4.73], [1.38, 13.08, 6.18], [2.55, 2.01, 6.0], [4.84, 8.15, 7.22], [2.19, 12.04, 3.61], [8.08, 0.81, 1.99], [10.85, 4.67, 5.74], [3.6, 9.53, 9.67], [11.73, 2.51, 0.53], [7.19, 5.12, 5.49], [4.44, 5.39, 6.32]]}}, "density": {"method": "The volume that VASP's r²SCAN+rVV10 gave after the learned potential's quench.", "known_error": "It was about 4% under the measured density in 32 chalcogenide glasses and films.", "g_per_cm3": 4.3}, "thermal_conductivity": {"method": "Calculated by the harmonic theory of Allen and Feldman, in r²SCAN+rVV10 without spin, by our plane-wave PAW DFT code. That relaxed the cell's atoms again at its volume, to 0.003 eV/Å, and found its force constants by perturbation theory, at 300 eV and Γ. They were interpolated to 4×4×4 wavevectors. The long-ranged forces of the Born charges are left out in this cell, and the levels there are smeared by 0.05 eV. A mode's diffusivity sums its couplings to the others by the heat flux, and we gave that sum's delta function a Gaussian's standard deviation of 0.52 meV, which is four spacings of the lower half of the modes. The modes have Bose–Einstein statistics, and the structure is frozen at every temperature. Anharmonicity, the long free paths of sound waves, any electrons' heat and a film's interfaces are left out.", "known_error": "It usually reads low, and it failed its check on changes. For about 35 chalcogenide glasses and films at room temperature, it gave a median of about 0.75 of the measured value, and 0.6 to 1.15 for eight in ten. Most bulk selenides read about 0.7, as did Ge₂Sb₂Te₅, the best-measured film, while one laboratory's films and two Te-rich glasses mostly read high. It followed the changes among bulk Ge–Ga–Se glasses, but among like tellurides it did worse than assuming none. Other temperatures are unchecked, and many such glasses soften or crystallise below 600 K.", "at_300_k_w_per_m_k": 0.19, "along_x_y_and_z_at_300_k_w_per_m_k": [0.2, 0.164, 0.205], "by_temperature_w_per_m_k": {"100 K": 0.166, "150 K": 0.179, "200 K": 0.185, "250 K": 0.188, "300 K": 0.19, "400 K": 0.192, "500 K": 0.193, "600 K": 0.193}, "notes_on_the_results": {"cautions": ["Its response to a field was very uneven, or off by over 10% by the program's estimate, so it was run again without the field."]}}, "run_times": ["r²SCAN+rVV10 relaxation, perturbation theory with a field and Allen–Feldman sums in our DFT code (97 atoms): 791 s on 16 vCPUs (AMD EPYC).", "r²SCAN+rVV10 relaxation, perturbation theory and Allen–Feldman sums in our DFT code (97 atoms): 545 s on 16 vCPUs (AMD EPYC)."]}